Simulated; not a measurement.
{"formula": "Y6NiI10", "space_group": "P-1", "property": "band gap", "method": {"name": "HSE06, without phonons or spin–orbit coupling, but for the values that name the coupling", "program": "dft", "known_error": "In our tests on eight compounds of Cr, Fe, Co or Ni without moments, HSE06's gap was always wider than the measured one, by 0.5 to 2.3 eV, about as much as it lay above plain r²SCAN's."}, "notes": ["The change that spin–orbit coupling makes to the gap is from HSE06 made self-consistent with it.", "Coordinates of k are in the reciprocal axes of the conventional cell."], "values": {"band_gap_eV": 0.87, "gap_type": "indirect", "valence_top_at": "zone-boundary point k = (0.5, 0, −0.5)", "conduction_bottom_at": "zone-boundary point k = (0, 0, 0.5)", "least_direct_gap_eV": 0.98, "least_direct_gap_at": "zone-boundary point k = (0.5, −0.5, 0)", "band_gap_with_spin_orbit_eV": 0.87, "least_direct_gap_with_spin_orbit_eV": 0.97}, "structure": {"cell": {"a": 7.572, "b": 9.507, "c": 9.516, "alpha": 107.5, "beta": 97.12, "gamma": 105.09}, "sites": [["Y", "2i", 0.0284, 0.7153, 0.9142], ["Y", "2i", 0.1125, 0.0387, 0.7597], ["Y", "2i", 0.3475, 0.1246, 0.1645], ["Ni", "1a", 0, 0, 0], ["I", "2i", 0.0875, 0.3737, 0.8141], ["I", "2i", 0.2157, 0.7342, 0.6438], ["I", "2i", 0.2688, 0.0907, 0.4683], ["I", "2i", 0.3632, 0.4612, 0.2773], ["I", "2i", 0.4516, 0.8101, 0.0948]], "relaxed_in": "r²SCAN+rVV10", "starting_structure": "a measured one from the Crystallography Open Database"}, "ground_state": {"method": "r²SCAN+rVV10", "program": "dft", "energy_above_hull_meV_per_atom": 0, "band_gap_eV": 0.6, "band_gap_with_spin_orbit_eV": 0.59, "magnetic_order": "none"}, "run_times": {"this_property": ["HSE06 single point with band energies (17 atoms, 18 k-points, bands at 7 k-points): 46 s on 32 vCPUs (AMD EPYC).", "HSE06 single point with band energies (17 atoms, 8 k-points, bands at 2 k-points): 38 s on 16 vCPUs (AMD EPYC).", "HSE06 single point (17 atoms, 18 k-points): 2.3 min on 32 vCPUs (AMD EPYC).", "HSE06+SOC single point with band energies (17 atoms, 8 k-points, bands at 2 k-points): 3.0 min on 32 vCPUs (AMD EPYC).", "Together these used 3.4 vCPU-hours."]}}